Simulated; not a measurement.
{"formula": "C18H10S2", "space_group": "P2_1/c", "property": "electric field gradients and quadrupole couplings", "method": {"name": "r²SCAN+rVV10", "program": "dft", "known_error": "In our tests on 74 crystals, 83 quadrupole couplings of various elements lay typically 10% from the measured ones, and within 25% four times in five, though small ones can be far off."}, "notes": ["The gradients are for atoms at rest. Vzz is the tensor's principal value of largest size. A coupling is the size of eQVzz/h, for the isotope's tabulated quadrupole moment Q (Stone, IAEA, INDC(NDS)-0833, 2021). A site's number counts its element's sites in the structure's order.", "Our tests had no ²H. Where water or a CH₃, NH₃ or NH₄ group turns, a measured coupling is an average, and can be far smaller.", "The remaining notes are on the crystal's structure and ground state.", "In a crystal of molecules, the gap in r²SCAN+rVV10 was typically 35 to 45% narrower than by G₀W₀ in our tests."], "caution": "Some of these results are doubtful; see the notes after them.", "structure": {"cell": {"a": 10.686, "b": 3.864, "c": 15.07, "beta": 104.31}, "sites": [["C", "4e", 0.0481, 0.1557, 0.0873], ["C", "4e", 0.0783, 0.5322, 0.4386], ["C", "4e", 0.1246, 0.1223, 0.0259], ["C", "4e", 0.1677, 0.6743, 0.3], ["C", "4e", 0.1756, 0.5395, 0.3872], ["C", "4e", 0.274, 0.6564, 0.2629], ["C", "4e", 0.2927, 0.1106, 0.9362], ["C", "4e", 0.3888, 0.5036, 0.3121], ["C", "4e", 0.3993, 0.1309, 0.899], ["H", "4e", 0.0851, 0.2232, 0.6535], ["H", "4e", 0.0789, 0.705, 0.7618], ["H", "4e", 0.2686, 0.7359, 0.6955], ["H", "4e", 0.4715, 0.0086, 0.7826], ["H", "4e", 0.4887, 0.2491, 0.9366], ["S", "4e", 0.2851, 0.2437, 0.5443]], "relaxed_in": "r²SCAN+rVV10", "starting_structure": "a measured one from the Crystallography Open Database"}, "values": {"sites": {"C1": {"Vzz_1e21_V_per_m2": 2.12, "asymmetry": 0.14}, "C2": {"Vzz_1e21_V_per_m2": 2.02, "asymmetry": 0.29}, "C3": {"Vzz_1e21_V_per_m2": -2.45, "asymmetry": 0.02}, "C4": {"Vzz_1e21_V_per_m2": 2.53, "asymmetry": 0.24}, "C5": {"Vzz_1e21_V_per_m2": 2.11, "asymmetry": 0.35}, "C6": {"Vzz_1e21_V_per_m2": 2.73, "asymmetry": 0.08}, "C7": {"Vzz_1e21_V_per_m2": -2.6, "asymmetry": 0.07}, "C8": {"Vzz_1e21_V_per_m2": 2.8, "asymmetry": 0.1}, "C9": {"Vzz_1e21_V_per_m2": 2.43, "asymmetry": 0.23}, "H1": {"Vzz_1e21_V_per_m2": 2.84, "asymmetry": 0.08, "isotope": "2H", "quadrupole_coupling_size_MHz": 0.196, "highest_NQR_line_MHz": 0.151}, "H2": {"Vzz_1e21_V_per_m2": 2.87, "asymmetry": 0.06, "isotope": "2H", "quadrupole_coupling_size_MHz": 0.198, "highest_NQR_line_MHz": 0.152}, "H3": {"Vzz_1e21_V_per_m2": 2.85, "asymmetry": 0.06, "isotope": "2H", "quadrupole_coupling_size_MHz": 0.197, "highest_NQR_line_MHz": 0.151}, "H4": {"Vzz_1e21_V_per_m2": 2.89, "asymmetry": 0.06, "isotope": "2H", "quadrupole_coupling_size_MHz": 0.199, "highest_NQR_line_MHz": 0.153}, "H5": {"Vzz_1e21_V_per_m2": 2.88, "asymmetry": 0.07, "isotope": "2H", "quadrupole_coupling_size_MHz": 0.199, "highest_NQR_line_MHz": 0.153}, "S": {"Vzz_1e21_V_per_m2": -18.7, "asymmetry": 0.99, "isotope": "33S", "quadrupole_coupling_size_MHz": 31.4, "highest_NQR_line_MHz": 18.1}}}, "ground_state": {"method": "r²SCAN+rVV10", "program": "dft", "energy_above_hull_meV_per_atom": 143, "magnetic_order": "none"}, "notes_on_the_results": {"notes": ["By Löwdin's projections, S's p orbital along the axis of Vzz holds 1.72 electrons, and the two across it 1.16 each on average. These counts move charge from anions to cations, so they compare only between sites with like neighbours, and to about 0.03 electron. In our tests such counts followed large changes of a gradient, but not always those of about 10%.", "Where the asymmetry is near 1, Vzz's sign and axis say little."]}, "run_times": {"this_property": ["r²SCAN+rVV10 single point with electric field gradients (60 atoms, 72 k-points): 38 s on 16 vCPUs (Intel Xeon).", "r²SCAN+rVV10 single point (60 atoms, 72 k-points): 19 s on 16 vCPUs (AMD EPYC).", "Together these used 15 vCPU-minutes."]}}